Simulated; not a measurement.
{"formula": "Au2AgGa", "space_group": "P4/mmm", "property": "orbital make-up of the electronic states", "method": {"name": "r²SCAN, with Löwdin's projections of the states", "program": "our DFT code", "known_error": "In our tests on 61 crystals, our DFT code and VASP agreed within 0.05 eV on a centre and 1 point on a share nine times in ten, but another choice of orbitals often changes a share by 10 to 60% of itself, and typically moves a centre by 0.1 eV, or by 0.3 for an early metal's d and 0.7 for a metal's p."}, "notes": ["Our DFT code projects the states on free atoms' orbitals, made orthogonal by Löwdin's method, and our own script averages over energy, so counts and shares are approximate.", "A shell's centre is the mean energy of the middle 80% of its filled states, over all its element's atoms, and its marks are the means around their 10% and 90% points. Its count includes its share of the bonds, so a formally empty shell has one too.", "Energies are from the Fermi level, and states are counted down to −12 eV, or −17 for Ga 4s and Ga 4p. A shell may have gaps between its marks, so its centre is a mean and needn't be a level. Weight in a distant band can pull a mark far out, and the centre too.", "Densities of states are of both spins, and are converged to about 5%, except beside narrow peaks and in dips. Those at the Fermi level are averaged over about 0.1 eV, so beside a steep edge they take in its tail.", "The rest of the states lies in shells that aren't named, such as most elements' outer s, or in no orbital, as between the atoms. Most metals' empty p shells aren't projected on, so their neighbours' counts and shares take in part of that weight.", "These states are calculated without spin–orbit coupling, which would split Au 5d."], "values": {"filled_shells": {"Au 5d": {"electrons_per_atom": 9.7, "centre_eV": -4.93, "lower_mark_eV": -6.5, "upper_mark_eV": -3.2}, "Ag 4d": {"electrons_per_atom": 9.9, "centre_eV": -4.6, "lower_mark_eV": -6.2, "upper_mark_eV": -3.3}, "Ga 4s": {"electrons_per_atom": 1.3, "centre_eV": -6.82, "lower_mark_eV": -10.4, "upper_mark_eV": -0.7}, "Ga 4p": {"electrons_per_atom": 2.3, "centre_eV": -4.75, "lower_mark_eV": -8.7, "upper_mark_eV": -0.9}}, "states_at_the_fermi_level_per_eV_per_atom": 0.3, "mean_states_per_eV_per_atom_in_ranges_from_the_fermi_level": {"−1.5 to 0 eV": 0.3, "−0.3 to 0 eV": 0.29, "0 to 0.3 eV": 0.31, "0 to 1.5 eV": 0.28}, "shares_at_the_fermi_level_percent": {"Ga 4p": 22, "Ga 4s": 21, "Au 5d": 16, "Ag 4d": 4, "the rest": 37}, "states_at_the_fermi_level_per_eV_per_atom_of_its_element": {"Au 5d": 0.099, "Ag 4d": 0.047, "Ga 4s": 0.26, "Ga 4p": 0.26}}, "structure": {"cell": {"a": 3.142, "c": 6.915}, "sites": [["Au", "2g", 0, 0, 0.2702], ["Ag", "1c", 0.5, 0.5, 0], ["Ga", "1d", 0.5, 0.5, 0.5]], "relaxed_in": "r²SCAN", "starting_structure": "a calculated one from the Alexandria database"}, "ground_state": {"method": "r²SCAN", "program": "our DFT code", "energy_above_hull_meV_per_atom": 87, "magnetic_order": "none"}, "notes_on_the_results": {"notes": ["Within 1.5 eV of the Fermi level the density of states, per eV and atom and averaged over about 0.1 eV, is highest (0.32) at −1.20 eV. Within 1.5 eV of the Fermi level it is lowest (0.24) at the upper end of that range."]}, "run_times": {"this_property": ["Our DFT code, r²SCAN single point with density of states (4 atoms, 605 k-points, 4,410-point k-mesh for the density of states): 20 s on 4 vCPUs (Intel Xeon)."]}}